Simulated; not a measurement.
{"formula": "Zn3O(SO4)2", "space_group": "P2_1/m", "property": "point defect", "of": {"defect": "F on O's site", "site": ["O", "2e", 0.1301, 0.25, 0.008]}, "method": {"name": "DD-RSH-CAM supercell at one k-point, with the atoms held where r²SCAN left them after a search in PBEsol, and corrected for its size", "program": "VASP 6.6.1, with our DFT code for the band gap and the permittivities, and pydefect 0.10.1 for the correction", "known_error": "Seventeen donors' levels were 0.19 eV from measured ones on average, but the six deeper than 0.1 eV were 0.4 off and the worst 1.7."}, "notes": ["VASP then ran DD-RSH-CAM on four of the defect's structures and on the perfect cell, with the atoms held. Those are the states that were stable in r²SCAN or might become so, and the hybrid hasn't tested any other charge. The valence-band top is the perfect cell's highest level, moved by r²SCAN's step from its k-point to the true top, and the gap of 8.3 eV is DD-RSH-CAM's by our DFT code. DD-RSH-CAM's share of exact exchange falls from 100% at short range to 36% at long range, which is the inverse of the crystal's electronic permittivity, and is half way between at 0.3 Å.", "Only the nearest neighbours are listed, so longer bonds may be left out.", "In our tests on nine oxides of Zn, Cd or main-group metals, DD-RSH-CAM's gap was always wider than the measured one, by 0.7 eV on average. So this gap may be too wide, and levels may lie nearer one edge or both than is given.", "The remaining notes are on the crystal's structure and ground state.", "The gap in r²SCAN is typically 20 to 30% too narrow, by our tests."], "caution": "Some of these results are doubtful; see the notes after them.", "structure": {"cell": {"a": 7.397, "b": 6.651, "c": 7.934, "beta": 117.83}, "sites": [["Zn", "2a", 0, 0, 0], ["Zn", "2e", 0.1662, 0.25, 0.7778], ["Zn", "2e", 0.3743, 0.25, 0.2572], ["S", "2e", 0.5556, 0.25, 0.7143], ["S", "2e", 0.8489, 0.25, 0.3], ["O", "2e", 0.1301, 0.25, 0.008], ["O", "2e", 0.3983, 0.25, 0.5135], ["O", "2e", 0.4529, 0.25, 0.8351], ["O", "2e", 0.6333, 0.25, 0.2556], ["O", "2e", 0.9775, 0.25, 0.506], ["O", "4f", 0.1085, 0.5698, 0.7869], ["O", "4f", 0.3108, 0.5703, 0.2422]], "relaxed_in": "r²SCAN", "starting_structure": "a measured one from the Crystallography Open Database"}, "values": {"host_band_gap_eV": 8.34, "stable_charges": [1, -1], "transition_levels": [{"charges": "+1/-1", "above_valence_band_eV": 6.42, "below_conduction_band_eV": 1.92}]}, "ground_state": {"method": "r²SCAN", "program": "our DFT code", "energy_above_hull_meV_per_atom": 6, "magnetic_order": "none"}, "notes_on_the_results": {"notes": ["Charges from +1 to −1 were calculated, in a supercell of 84 atoms whose images lie 9.9 Å apart. There, at one mean-value k-point, away from Γ, VASP relaxed 14 defect structures with PBEsol, and then, with r²SCAN, the best at each charge that the defect held. A relaxation stops, often at its first step in the second functional, once it is predicted to gain under 4 meV more in the first or 8 meV in the second, and that gain is counted. One that runs out of steps may have up to 50 meV left. The size correction (after Kumagai and Oba) uses a static permittivity of 7.2 to 14.0 by axis. Of three sites it is on the one that is lowest at a charge of +1, by 0.56 and 0.75 eV in PBEsol. Its other charges were started only there, and on another site its levels may differ. Of the seven sites that O has, only three were calculated.", "As the Fermi level rises through the gap, the defect's charge goes from +1 to −1. (+1/−1) lies 6.42 eV above the valence-band top and 1.92 eV below the conduction-band bottom. It takes more than one electron at once (negative U), and there the charge 0 lies 0.81 eV higher.", "Counting from the valence-band top, the study from r²SCAN's energies, in HSE06's gap of 5.6 eV, has (+1/−1) at 4.23 eV. That puts (+1/−1) 1.39 eV below HSE06's conduction-band bottom.", "At a charge of +1, it has 4 Zn at 2.02 to 2.21 Å, where O had 4 Zn at 1.91 to 1.97 Å. At a charge of −1, it has 3 Zn at 1.96 to 2.10 Å, where O had 4 Zn at 1.91 to 1.97 Å (of which 1 Zn is now 3.27 Å away), and lies 1.5 Å off the site, and one O atom has moved 1.1 Å away from the defect's site.", "At a charge of −1, DD-RSH-CAM leaves a force of 1.6 eV/Å, net of any in the perfect cell, on an atom, so that state might gain up to some tenths of an eV by relaxing.", "At a charge of −1 at least one starting structure didn't settle, or rearranged the whole cell, and is left out."]}, "run_times": {"this_property": ["Our DFT code, r²SCAN DFPT permittivity and Born charges with their ground state (28 atoms, 36 k-points, further k-points of its own for the field's response): 20 s on 16 vCPUs (AMD EPYC).", "Our DFT code, RPA@r²SCAN dielectric matrix at one q-point with its ground state (28 atoms, 2 k-points, 1,440 empty bands, 150 eV screening cutoff): 44 s on 16 vCPUs (AMD EPYC).", "Our DFT code, DD-RSH-CAM single point (28 atoms, 20 k-points): 1.9 min on 16 vCPUs (AMD EPYC).", "Our DFT code, r²SCAN single point (28 atoms, 36 k-points): 11 s on 4 vCPUs (AMD EPYC).", "Our DFT code, HSE06 single point (28 atoms, 20 k-points): 59 s on 16 vCPUs (AMD EPYC).", "Our DFT code, r²SCAN single point with band energies (28 atoms, 64 k-points, bands at 4 k-points): 9 s on 16 vCPUs (AMD EPYC).", "Our DFT code, r²SCAN DFPT Γ-point phonons, permittivity and Born charges with their ground state (28 atoms, 36 k-points, further k-points of its own for the field's response): 91 s on 16 vCPUs (AMD EPYC).", "pydefect, finite-size charge corrections, 22 runs: 2 to 5 s each on 4 vCPUs (AMD EPYC), summing to 56 s.", "Its runs, timed or not, include those on the perfect crystal, and the semilocal search for the defect's structures."]}}